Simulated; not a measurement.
{"formula": "TbNiAl", "space_group": "P-62m", "property": "orbital make-up of the electronic states", "method": {"name": "r²SCAN, with Löwdin's projections of the states", "program": "our DFT code", "known_error": "In our tests on 61 crystals, our DFT code and VASP agreed within 0.05 eV on a centre and 1 point on a share nine times in ten, but another choice of orbitals often changes a share by 10 to 60% of itself, and typically moves a centre by 0.1 eV, or by 0.3 for an early metal's d and 0.7 for a metal's p."}, "notes": ["Our DFT code projects the states on free atoms' orbitals, made orthogonal by Löwdin's method, and our own script averages over energy, so counts and shares are approximate.", "A shell's centre is the mean energy of the middle 80% of its filled states, over all its element's atoms, and its marks are the means around their 10% and 90% points. Its count includes its share of the bonds, so a formally empty shell has one too.", "Energies are from the Fermi level, and states are counted down to −12 eV, or −17 for Tb 5d and Al 3p. A shell may have gaps between its marks, so its centre is a mean and needn't be a level. Weight in a distant band can pull a mark far out, and the centre too.", "Densities of states are of both spins, and are converged to about 5%, except beside narrow peaks and in dips. Those at the Fermi level are averaged over about 0.1 eV, so beside a steep edge they take in its tail.", "The rest of the states lies in shells that aren't named, such as most elements' outer s, or in no orbital, as between the atoms. Most metals' empty p shells aren't projected on, so their neighbours' counts and shares take in part of that weight.", "The d shell of Tb is wide enough to take in part of the neighbours' states, so its weight in the filled states and at the Fermi level can be too high.", "The remaining notes are on the crystal's structure and ground state.", "A real form can lie above another if it is made at high pressure or temperature. DFT can also misrank two forms, as r²SCAN puts rutile above anatase, and hcp Co above bcc.", "Tb is calculated as trivalent, with its 4f electrons held in the core, so their moment and levels are left out. Its PAW file is pslibrary's, regenerated with an added f projector that was set by agreement with VASP."], "caution": "The crystal's structure or ground state is in some doubt; see the notes after the results.", "values": {"filled_shells": {"Tb 5d": {"electrons_per_atom": 2.3, "centre_eV": -2.26, "lower_mark_eV": -4.8, "upper_mark_eV": -0.3}, "Ni 3d": {"electrons_per_atom": 8.9, "centre_eV": -1.94, "lower_mark_eV": -2.8, "upper_mark_eV": -1.1}, "Al 3p": {"electrons_per_atom": 2.3, "centre_eV": -2.64, "lower_mark_eV": -5.8, "upper_mark_eV": -0.4}}, "states_at_the_fermi_level_per_eV_per_atom": 0.73, "mean_states_per_eV_per_atom_in_ranges_from_the_fermi_level": {"−1.5 to 0 eV": 0.69, "−0.3 to 0 eV": 0.65, "0 to 0.3 eV": 0.65, "0 to 1.5 eV": 0.5}, "shares_at_the_fermi_level_percent": {"Tb 5d": 37, "Al 3p": 29, "Ni 3d": 22, "the rest": 13}, "states_at_the_fermi_level_per_eV_per_atom_of_its_element": {"Tb 5d": 0.8, "Ni 3d": 0.48, "Al 3p": 0.63}}, "structure": {"cell": {"a": 6.86, "c": 3.972}, "sites": [["Tb", "3f", 0.4173, 0, 0], ["Ni", "1a", 0, 0, 0], ["Ni", "2d", "1/3", "2/3", 0.5], ["Al", "3g", 0.7686, 0, 0.5]], "relaxed_in": "r²SCAN", "starting_structure": "a measured one from the Crystallography Open Database"}, "ground_state": {"method": "r²SCAN", "program": "our DFT code", "energy_above_hull_meV_per_atom": 6, "magnetic_order_without_4f_moments": "none"}, "notes_on_the_results": {"notes": ["Within 1.5 eV of the Fermi level the density of states, per eV and atom and averaged over about 0.1 eV, is highest (1.14) at the lower end of that range. Within 1.5 eV of the Fermi level it is lowest (0.25) at +1.40 eV.", "The remaining notes are on the crystal's structure and ground state.", "The crystal lies 6 meV per atom above another structure of this formula, one built by analogy with a form of TbNiGa, in space group Pnma."]}, "run_times": {"this_property": ["Our DFT code, r²SCAN single point with density of states (9 atoms, 324 k-points, 2,057-point k-mesh for the density of states): 21 s on 16 vCPUs (AMD EPYC)."]}}